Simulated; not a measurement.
{"property": "adsorption energy", "adsorbate": "C6H6", "adsorbate_name": "benzene", "adsorbate_formula": "C6H6", "surface": "bare TiN(100)", "series": ["Adsorption of substituted benzenes on bare TiN(100), changing the substituent", "Adsorption of aromatic rings on bare TiN(100), changing the ring", "Adsorption of C6H6 on the bare (100) faces of cubic nitrides and carbides, changing the compound", "Adsorption of C6H6 on the metals, nitrides and oxides that meet in selective deposition, changing the surface"], "definition": "The energy of the slab with one adsorbate, less those of the relaxed clean slab and the free adsorbate, so that a negative one means binding. It has no zero-point, thermal or spin–orbit term.", "method": "Plane-wave PAW DFT, with a dipole correction and Gaussian smearing of 0.2 eV, extrapolated to none. r²SCAN+rVV10 relaxed the slabs at a cutoff of 570 eV with a shifted 2×2 mesh, and their energies are single points with a Γ-centred 3×3 mesh. rev-vdW-DF2 and vdW-DF2 each relaxed the lowest structure and its references again, with no search of its own (so a looser form may be lower in it) and with the slab scaled to its own lattice, at 510 eV (570 for vdW-DF2). The free adsorbate is in a box, at Γ with 0.01 eV of smearing, relaxed from a conformer that the learned potential OrbMol chose. The DFT code's cutoffs are the middle of a smooth edge, and its single points have its search for lower electronic states. The slab's runs have no spin.", "slab": "The slab was cut from the bulk crystal, with 4 atomic layers. The lowest 2 are held at the bulk's places. Its cell has 52 Ti and 52 N, and one adsorbate on one side, which is 0.86 per nm².", "search": "The learned potential PET-MAD with D3 and another learned potential proposed poses from 240 starts and 58 further moves. DFT took a few steps in 10 trials, and went on to relax 5. The search was for the whole molecule, and didn't look for its reactions, whose products may lie much lower. Starts were put in contact, so a barrier may lie between the gas and a structure here.", "known_errors": "Against 5 measured energies of small molecules on RuO₂, IrO₂ and TiN, r²SCAN+rVV10 failed our check. It missed them by 0.47 eV on average (41% of their mean), mostly binding too strongly. The other methods' errors in the energies were 31% in rev-vdW-DF2, 17% in vdW-DF2 and 36% in RPBE. Against the RPA on its own structures, on Cu, Ru, Mo and TiN, r²SCAN+rVV10 bound molecules more strongly by 0.42 eV on average (44%, in 38 cases), and atoms and radicals by 0.45 eV (12%, in 17). rev-vdW-DF2 did so by 21% and 13%. In 70 random cases, two searches that were at least as thorough as this one differed by over 0.05 eV in five (by up to 1.2 eV, or about 50%), and in a sixth only one of them found a minimum with the molecule whole. So a lower structure is missed in a few per cent or more. In 25 cases, 1.3 to 2 times the area moved the energy by 0.02 eV on average (1%), and 0.19 at most. On ten metallic faces two more held layers moved CO's and O's energies by 0.06 eV on average (2%), and by 0.13 at most. ", "adsorption_energy_eV": {"r²SCAN+rVV10": -0.78, "rev-vdW-DF2": -0.64, "vdW-DF2": -0.52}, "agreement": "The 3 functionals agree on the sign. They span 0.26 eV, or 33% of r²SCAN+rVV10's value.", "log10_of_the_desorption_rate_per_s": {"about": "Only an estimate, which takes the binding energy for the barrier. Its prefactor of 1e16 per second is assumed, and could be off by two or three powers of ten. Each 0.1 eV of error in the energy is about another, and r²SCAN+rVV10 mostly binds too strongly, so the true rate is probably higher, and may lie outside the range. A reaction may come first.", "150 °C": {"r²SCAN+rVV10": 7, "range_over_the_functionals": [7, 10]}, "300 °C": {"r²SCAN+rVV10": 9, "range_over_the_functionals": [9, 11]}}, "in_r²SCAN+rVV10": {"geometry": {"about": "A bond here is a distance within 0.4 Å of the sum of two covalent radii, or 0.3 Å with H.", "binding": "No atom of it is within bonding distance of the surface, and it has no ordinary hydrogen bond.", "pair_that_comes_nearest_to_a_bond_ang": {"adsorbate C to surface Ti": 3.15}, "height_of_its_lowest_C_over_the_outermost_N_and_Ti_ang": 2.99, "largest_move_in_the_slab_but_for_H_ang": {"N": 0.07}, "shortest_distance_to_its_periodic_images_ang": 5.89}, "parts_of_the_energy_eV": {"straining_the_slab": 0.04, "straining_the_adsorbate": 0.0, "between_its_periodic_images_without_the_slab": 0.0, "joining_the_two_in_those_shapes": -0.82}, "rVV10's_term_within_the_whole_eV": -0.46, "bader_charges_e": {"net_on_the_adsorbate's_atoms": -0.05}, "dipole_of_the_free_adsorbate_debye": 0.0, "work_function_clean_and_covered_eV": [2.78, 2.56], "d_band_centre_of_the_clean_site_from_the_fermi_level_eV": {"Ti": 0.83}, "other_relaxed_structures": [{"binding": "6 of its C are each bonded to 1 Ti of the surface.", "closest_bonds": ["adsorbate C (which had bonds to 2 C and 1 H) to surface Ti (which had 5 N among its neighbours), 2.25 Å", "adsorbate C (which had bonds to 2 C and 1 H) to surface Ti (which had 5 N among its neighbours), 2.25 Å"], "energy_from_the_same_zero_eV": -0.67}], "structure": {"about": "In Å, from the slab's nearest atom, with z along the outward normal.", "cell_ang": [[10.77, 0.0, 0.0], [0.0, 10.77, 0.0], [0.0, 0.0, 27.0]], "adsorbate": ["C 3.04 2.31 2.92", "C 2.19 1.20 2.92", "C 0.81 1.39 2.92", "C 0.27 2.67 2.92", "C 1.12 3.78 2.91", "C 2.51 3.60 2.92", "H 4.11 2.16 2.93", "H 2.60 0.20 2.93", "H 0.15 0.53 2.92", "H -0.80 2.82 2.93", "H 0.71 4.78 2.93", "H 3.17 4.46 2.93"], "nearest_atoms_of_the_slab": ["N 0.00 0.00 0.00", "N 3.32 4.98 0.00", "Ti 1.25 4.55 -0.14", "Ti 2.07 0.43 -0.14", "Ti -0.40 2.08 -0.14", "Ti 3.72 2.90 -0.14", "N -0.83 4.15 0.00", "N 4.15 0.83 0.00", "N 1.66 2.49 -0.06", "N 0.83 6.63 0.01", "N 2.49 -1.66 0.01", "N -2.49 1.66 0.01", "N 5.80 3.32 0.01", "Ti -2.90 3.73 -0.15", "Ti 6.21 1.25 -0.15"]}}, "as_the_other_functionals_relaxed_it": {"rev-vdW-DF2": {"lattice_longer_by_percent": 0.1, "distance_from_its_C_to_Ti_ang": 3.17}, "vdW-DF2": {"lattice_longer_by_percent": 2.5, "distance_from_its_C_to_Ti_ang": 3.48}}, "orbital_levels_from_the_vacuum_eV": {"about": "An empty level within 1.2 eV of the vacuum is left out.", "r²SCAN+rVV10": {"free_adsorbate": {"highest_filled": -6.51}}}, "runs_below": "They are those on the slab with its adsorbate, and any that ran out of memory. The references' had like inputs, and are left out with their warnings. The first steps were stopped after six on purpose, which the DFT code can call a failure.", "run_times": ["relaxations with a learned potential, and not DFT (116 atoms): 29 s on one shared H100.", "search for poses with the learned potential PET-MAD-S 1.6.0 and D3 (116 atoms): 950 s on 16 vCPUs (AMD EPYC).", "r²SCAN+rVV10 first steps from several poses in the DFT code, 3 runs (116 atoms): 426 to 928 s each on 8 vCPUs (AMD EPYC).", "r²SCAN+rVV10 relaxation, 5 runs (116 atoms): 412 to 1,230 s each on 8 vCPUs (AMD EPYC, Intel Xeon).", "r²SCAN+rVV10 single point, 2 runs (116 atoms): 202 to 242 s each on 16 vCPUs (AMD EPYC).", "run in the DFT code that needed more memory: 362 s on 8 vCPUs (AMD EPYC).", "rev-vdW-DF2 relaxation (116 atoms): 559 s on 8 vCPUs (AMD EPYC).", "rev-vdW-DF2 single point (116 atoms): 82 s on 16 vCPUs (AMD EPYC).", "vdW-DF2 relaxation (116 atoms): 889 s on 8 vCPUs (AMD EPYC).", "vdW-DF2 single point (116 atoms): 101 s on 16 vCPUs (AMD EPYC)."]}